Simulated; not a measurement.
{"step": "Ru(CH2CHCHCH2)(CO)3* + O* → Ru(CH2CHCHCH)(CO)3* + OH*", "face": "Ru(0001)", "about": "Part of a network of reactions for the thermal atomic layer deposition of Ru on itself. The slab was cut from the crystal at rev-vdW-DF2's lattice (a = 2.711, c = 4.276 Å), and is 6.4 Å thick, with its lowest 50% of atoms held. In rev-vdW-DF2's tests of this slab with Cl, CO and an adatom, a finer k-mesh than the energies' moved an energy of adsorption by up to 0.01 eV (0.5%), a wider cell (where the site was the same) by 0.01 eV (0.6%), and more held layers by 0.07 eV (3.3%), where the percentages are of those energies' mean size.", "method": "Plane-wave PAW DFT in our DFT code. rev-vdW-DF2 made the structures and vibrations, from starts that learned potentials proposed, and r²SCAN+rVV10, optB88-vdW and RPBE are single points on those structures. optB88-vdW is close kin to rev-vdW-DF2, so their agreement shows little, and RPBE has no dispersion, so it binds large fragments too weakly. A star marks what is adsorbed. Each fragment is alone in its cell on a clean face, where a film that grows is crowded and rough. Energies are electronic, with no zero-point energy unless they say so. The slab is Ru100, with its lowest 50 atoms held, in a cell of 1.59 nm² by 25 Å, with a dipole correction. Its k-mesh is 2×2 shifted for structures and 3×3 shifted for energies, which are extrapolated from a Gaussian smearing of 0.2 eV. Each energy had a search for lower electronic states. rev-vdW-DF2's also tested for a magnet, and the other methods have spin only where it found one. Wavenumbers are with the slab held still, so by the reduced mass the stretch of a bond to one of its atoms is too low, by up to about half where that atom is much the lighter. Reactants and products are each at their lowest found, and apart, from runs that aren't among those timed here. For a metal complex that any cycle doses, a whole silane, H2, O2, O3 and N2O, that is only among the forms in which it lands from the gas. Atoms count as bonded within 1.22 times the sum of their covalent radii plus 0.1 Å, and hollows of different stacking aren't told apart.", "search": "The learned potential PET-MAD began 36 scans and 80 guesses with the bonds half made, and refined the lowest, which it also tried at 24 other places. Another learned potential climbed from 32 copies of the lowest tops. DFT tried 2 of the lowest paths, and a lower one may exist. Moves between sites and conformers are taken to be faster than the step. One calculator jumped between all these structures, which is the likely cause of any warning on its trajectory's energy.", "known_errors": ["Against 15 barriers of small molecules on Ru, Rh, Ir and NiAl, derived from measurements (three are those of functionals that match molecular beams, one of them RPBE), the mean absolute error was 0.41 eV (46% of the mean size) in rev-vdW-DF2, 0.50 (55%) in r²SCAN+rVV10, 0.35 (39%) in optB88-vdW and 0.16 (18%) in RPBE. On average rev-vdW-DF2 put the 7 from the gas 0.56 eV (77%) too low, the 5 splittings on the surface 0.29 eV (31%) too low and the 3 recombinations 0.28 eV (22%) too high. In rev-vdW-DF2, 29 differences between them of over 0.2 eV (0.87 on average) were 58% off, and 86% had the right sign. So rev-vdW-DF2 missed our pass mark (0.2 eV and 25%, with differences under 50% off and 85% right in sign). RPBE met it. Trends between faces are barely tested. No measured case had a halogen, a precursor or a large ligand, or was on Mo or a silicide.", "In all 26 whole reactions that were checked against tabulated enthalpies (of metal halides, carbonyls and RuO₄), all four methods put the way from the gaseous precursor to the film too far uphill, by a mean 1.6 to 1.9 eV a molecule (47% to 57% of the mean size). Their spread doesn't show this error, and how it's shared among the steps is unknown.", "A random 162 steps were searched again on PET-MAD alone, about three times as hard and from another seed. In rev-vdW-DF2 its top was over 0.1 eV lower (about 14% of a typical barrier) in 24, and that much higher in 11. Only 10 of the lower ones were converged saddles that lead to the products, and those were at most 0.5 eV lower.", "As a test of the program alone, VASP made r²SCAN+rVV10 single points on the same structures for 1099 steps of smaller fragments without spin. Its barriers differed from our DFT code's by a mean 0.004 eV (0.6% of their mean size), and by at most 0.03."], "outcome": "The top is a saddle that was converged on DFT's forces, with a negative curvature along its mode. DFT relaxations from its two sides gave the structures before and after it. Those could stop at 0.05 eV/Å, so either may be a shelf and no true minimum.", "top_above_the_reactants_eV": {"r²SCAN+rVV10": 2.83, "optB88-vdW": 2.47, "RPBE": 2.33}, "reaction_energy_eV": {"rev-vdW-DF2": 0.41, "r²SCAN+rVV10": 0.45, "optB88-vdW": 0.44, "RPBE": 0.39, "range": "0.06 eV, 14% of their mean size (0.04 eV without RPBE)", "signs": "agree"}, "rates": {"about": "By transition-state theory, at kT/h over the highest in free energy of the top and the two sides, with no tunnelling, diffusion or count of equivalent paths. Where two fragments meet, a constant is per site, and is to be multiplied by both coverages. The adsorbate's atoms vibrate harmonically on a rigid slab, with imaginary modes and those under 50 cm⁻¹ raised to that, which understates the entropy of what is loosely bound.", "°C": [200, 300, 400], "forward": {"rev-vdW-DF2_zero_point_change_to_the_top_eV": -0.11, "rev-vdW-DF2_prefactor_over_the_top_at_300_°C_per_s": "5.8e+13", "log10_rate_constant_per_s": {"rev-vdW-DF2": [-12.3, -7.7, -4.4], "r²SCAN+rVV10": [-15.2, -10.1, -6.5], "optB88-vdW": [-11.5, -7.0, -3.8], "RPBE": [-10.0, -5.8, -2.8], "range": [5.2, 4.3, 3.7], "range_without_RPBE": [3.7, 3.1, 2.7]}}, "backward": {"rev-vdW-DF2_zero_point_change_to_the_top_eV": -0.07, "rev-vdW-DF2_prefactor_over_the_top_at_300_°C_per_s": "2.4e+13", "log10_rate_constant_per_s": {"rev-vdW-DF2": [-8.7, -4.8, -2.1], "r²SCAN+rVV10": [-11.2, -6.9, -3.9], "optB88-vdW": [-7.6, -4.0, -1.4], "RPBE": [-6.6, -3.1, -0.7], "range": [4.6, 3.8, 3.2], "range_without_RPBE": [3.6, 2.9, 2.5]}}}, "in_rev-vdW-DF2": {"apart": {"Ru(CH2CHCHCH2)(CO)3*": "Ru to 3 Ru; C to 1 Ru (×3); C to 3 Ru (×2); H to 1 Ru", "O*": "O to 3 Ru", "Ru(CH2CHCHCH)(CO)3*": "Ru to 3 Ru; C to 3 Ru (×2); H to 1 Ru; C to 1 Ru (×3)", "OH*": "O to 3 Ru"}, "along_the_path": {"before": {"eV_against_the_top_on_the_structures_mesh": -1.12, "parting_C9–H10_Å": 1.1, "forming_H10–O18_Å": 2.2, "bonded": "Ru to 3 Ru; C to 1 Ru (×4); O to 1 Ru; O to 3 Ru"}, "top": {"eV_against_the_top_on_the_structures_mesh": 0.0, "parting_C9–H10_Å": 1.45, "forming_H10–O18_Å": 1.2, "bonded": "Ru to 3 Ru; C to 1 Ru (×4); O to 1 Ru; O to 2 Ru"}, "after": {"eV_against_the_top_on_the_structures_mesh": -1.21, "parting_C9–H10_Å": 3.6, "forming_H10–O18_Å": 0.97, "bonded": "Ru to 3 Ru; C to 1 Ru (×3); C to 3 Ru; O to 3 Ru"}}, "at_the_top": {"bonds_to_the_slab_Å": {"Ru1–Ru(s)": [2.57, 2.66, 2.78], "C9–Ru(s)": [2.1], "C12–Ru(s)": [2.06], "O13–Ru(s)": [2.37], "C14–Ru(s)": [2.12], "C16–Ru(s)": [2.11], "O18–Ru(s)": [2.07, 2.08]}, "own_bonds_Å": {"Ru1–C2": 2.3, "Ru1–C5": 2.22, "C2–C5": 1.4, "Ru1–C7": 2.33, "C5–C7": 1.44, "C7–C9": 1.43, "Ru1–C12": 2.04, "C12–O13": 1.22, "Ru1–C14": 2.02, "C14–O15": 1.18, "Ru1–C16": 2.07, "C16–O17": 1.19, "H10–O18": 1.2}, "bader_charge_e": -1.54, "bader_charges_e": {"Ru1": 0.6, "C2": -0.1, "C5": -0.07, "C7": -0.09, "C9": -0.32, "C12": 0.58, "O13": -1.11, "C14": 0.74, "O15": -1.1, "C16": 0.7, "O17": -1.11, "O18": -0.93}, "work_function_eV": {"clean": 5.29, "with_it": 5.1}, "d_band_centre_of_the_bonded_atoms_when_clean_eV": -1.46, "largest_move_of_a_slab_atom_Å": 0.12, "wavenumbers_cm-1": "1426i 53 65 67 80 107 129 149 151 171 180 189 202 258 272 284 300 329 337 364 381 384 406 409 427 436 458 485 493 518 585 738 772 889 913 922 975 1039 1099 1177 1186 1206 1218 1308 1419 1485 1555 1722 1789 2868 3030 3054 3071 3143"}}, "notes": ["Whatever has over nine atoms other than H is in a wider cell than the rest. Each energy is taken against its own cell's clean slab."], "doubts": ["Some of these results are doubtful; see the notes after them."], "notes_on_the_results": {"doubts": ["Ru(CH2CHCHCH2)(CO)3* has a ligand that touches its Ru only by another atom than the usual C, which is 2.66 Å away.", "Ru(CH2CHCHCH)(CO)3* has a ligand that touches its Ru only by another atom than the usual C, which is 2.66 Å away."]}, "run_times": ["a search for a fragment's poses with the learned potential PET-MAD (117 atoms): 2,322 s on 16 vCPUs (AMD EPYC).", "a search for a step's saddles with the learned potential PET-MAD (118 atoms): 5,116 s on 16 vCPUs (AMD EPYC).", "rev-vdW-DF2 search for a saddle and its ends in our DFT code, with the learned potential PET-MAD choosing the steps (118 atoms): 2,978 s on 16 vCPUs (AMD EPYC).", "rev-vdW-DF2 relaxation of a slab in our DFT code (100 atoms): 82 s on 16 vCPUs (AMD EPYC).", "rev-vdW-DF2 single point on a slab in our DFT code, with a search for lower electronic states, 3 runs (100 to 118 atoms): 47 to 1,324 s each on 16 vCPUs (AMD EPYC).", "r²SCAN+rVV10 single point on a slab in our DFT code, with a search for lower electronic states, 2 runs (100 to 118 atoms): 266 to 613 s each on 16 vCPUs (AMD EPYC, Intel Xeon).", "optB88-vdW single point on a slab in our DFT code, with a search for lower electronic states, 2 runs (100 to 118 atoms): 78 to 203 s each on 16 vCPUs (AMD EPYC).", "RPBE single point on a slab in our DFT code, with a search for lower electronic states, 2 runs (100 to 118 atoms): 54 to 143 s each on 16 vCPUs (AMD EPYC).", "searches for saddles and their ends with a learned potential, and not DFT (118 atoms): 19 s on one shared H100.", "rev-vdW-DF2 force constants of an adsorbate by finite differences in our DFT code, 3 runs (118 atoms): 2,346 to 3,626 s each on 16 vCPUs (AMD EPYC)."]}